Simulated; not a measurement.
{"series": "Core levels of the products of the adsorption of the compounds MF3 on aminated monoclinic HfO₂(001), with 3.8 bridging NH₂ and 3.8 bridging OH per nm²", "what_changes": "the central atom M", "about": "These values are gathered from the members' own records, and the series may have further members that aren't given here. A pair of members is compared in the methods that have both. The methods disagree on it if two put it in opposite orders, each by more than any stated margin, and it's otherwise too close to tell if one is within that margin. Signs are counted likewise. A percentage is null where the mean size is within the margin. Agreement between methods doesn't show that they're right.", "quantities": [{"quantity": "F 1s binding energy from the clean face's vacuum level, in eV", "methods_and_checks": ["Plane-wave PAW DFT in VASP 6.6.1, as the difference of total energies with and without a core hole, corrected on a surface for the hole's periodic images. Each functional takes the same structure, which r²SCAN+rVV10 in our DFT code relaxed, mostly from a learned potential's proposal. Each element's binding energies are tied to one measured line, so the functionals' agreement on their size shows little, and it's their changes between members that test them. The runs have a frozen core, and on our test molecules r²SCAN's 2p shifts of Al, Si, P and S were on average 6 to 7% larger than all-electron PySCF's, by up to 0.6 eV, and some metals' were off by as large a share or more. A small shift whose initial- and final-state parts nearly cancel can be off by a larger one. A member with unlike atoms of an element gives the sort that its note names. Unless the quantity names an element, that atom can be of another element from one member to the next, as the one that binds comes first. Outside metals each face has its own zero, its vacuum level, so a change of binding energy between faces includes that of their potentials, and spectra wouldn't show it as it stands. Members can differ in their site and coverage, and their own records have the known errors."], "members": [{"member": "NF3", "note": "1s of F, bonded to 2 Hf of the surface; its sort is unchecked against measurements", "r²SCAN": 689.27, "HSE06": 689.19, "PBEsol": 689.23}, {"member": "ClF3", "note": "1s of F, bonded to Hf of the surface; its sort is unchecked against measurements", "r²SCAN": 688.04, "HSE06": 687.94, "PBEsol": 688.1}], "agreement": {"margin": 0.1, "all methods": {"on_each_member's_sign": {"agree": 2, "disagree": 0}, "on_each_pair's_order": {"agree": 1, "disagree": 0}}, "HSE06 against r²SCAN": {"on_each_member's_sign": {"agree": 2, "disagree": 0}, "on_each_pair's_order": {"agree": 1, "disagree": 0}, "mean_difference": -0.09, "mean_absolute_difference_as_percent_of_the_mean_size": 0.0, "mean_absolute_difference_in_changes_between_members_as_percent_of_their_mean_size": 1.6}, "PBEsol against r²SCAN": {"on_each_member's_sign": {"agree": 2, "disagree": 0}, "on_each_pair's_order": {"agree": 1, "disagree": 0}, "mean_difference": 0.01, "mean_absolute_difference_as_percent_of_the_mean_size": 0.0, "mean_absolute_difference_in_changes_between_members_as_percent_of_their_mean_size": 8.1}}}, {"quantity": "shift of the named atom's line from the free molecule's, in eV", "methods_and_checks": ["Plane-wave PAW DFT in VASP 6.6.1, as the difference of total energies with and without a core hole, corrected on a surface for the hole's periodic images. Each functional takes the same structure, which r²SCAN+rVV10 in our DFT code relaxed, mostly from a learned potential's proposal. Each element's binding energies are tied to one measured line, so the functionals' agreement on their size shows little, and it's their changes between members that test them. The runs have a frozen core, and on our test molecules r²SCAN's 2p shifts of Al, Si, P and S were on average 6 to 7% larger than all-electron PySCF's, by up to 0.6 eV, and some metals' were off by as large a share or more. A small shift whose initial- and final-state parts nearly cancel can be off by a larger one. A member with unlike atoms of an element gives the sort that its note names. Unless the quantity names an element, that atom can be of another element from one member to the next, as the one that binds comes first. Outside metals each face has its own zero, its vacuum level, so a change of binding energy between faces includes that of their potentials, and spectra wouldn't show it as it stands. Members can differ in their site and coverage, and their own records have the known errors."], "members": [{"member": "NF3", "note": "1s of F, bonded to 2 Hf of the surface; counted from free NF3's F bonded to N; its sort is unchecked against measurements", "r²SCAN": -5.53, "HSE06": -5.67, "PBEsol": -5.55}, {"member": "ClF3", "note": "1s of F, bonded to Hf of the surface; counted from free ClF3's F bonded to Cl (the mean of 3 such atoms, at 693.16 eV in r²SCAN, which lie from 692.35 to 694.77); its sort is unchecked against measurements", "r²SCAN": -5.12, "HSE06": -5.17, "PBEsol": -5.08}], "agreement": {"margin": 0.1, "all methods": {"on_each_member's_sign": {"agree": 2, "disagree": 0}, "on_each_pair's_order": {"agree": 1, "disagree": 0}}, "HSE06 against r²SCAN": {"on_each_member's_sign": {"agree": 2, "disagree": 0}, "on_each_pair's_order": {"agree": 1, "disagree": 0}, "mean_difference": -0.095, "mean_absolute_difference_as_percent_of_the_mean_size": 1.8, "mean_absolute_difference_in_changes_between_members_as_percent_of_their_mean_size": 22.0}, "PBEsol against r²SCAN": {"on_each_member's_sign": {"agree": 2, "disagree": 0}, "on_each_pair's_order": {"agree": 1, "disagree": 0}, "mean_difference": 0.01, "mean_absolute_difference_as_percent_of_the_mean_size": 0.6, "mean_absolute_difference_in_changes_between_members_as_percent_of_their_mean_size": 14.6}}}, {"quantity": "shift from the substrate's own line, of a surface atom that the species has changed, in eV", "methods_and_checks": ["Plane-wave PAW DFT in VASP 6.6.1, as the difference of total energies with and without a core hole, corrected on a surface for the hole's periodic images. Each functional takes the same structure, which r²SCAN+rVV10 in our DFT code relaxed, mostly from a learned potential's proposal. Each element's binding energies are tied to one measured line, so the functionals' agreement on their size shows little, and it's their changes between members that test them. The runs have a frozen core, and on our test molecules r²SCAN's 2p shifts of Al, Si, P and S were on average 6 to 7% larger than all-electron PySCF's, by up to 0.6 eV, and some metals' were off by as large a share or more. A small shift whose initial- and final-state parts nearly cancel can be off by a larger one. A member with unlike atoms of an element gives the sort that its note names. Unless the quantity names an element, that atom can be of another element from one member to the next, as the one that binds comes first. Outside metals each face has its own zero, its vacuum level, so a change of binding energy between faces includes that of their potentials, and spectra wouldn't show it as it stands. Members can differ in their site and coverage, and their own records have the known errors."], "members": [{"member": "NF3", "note": "4f7/2 of surface Hf bonded to 5 O and N, and to F of the species; its sort is unchecked against measurements", "r²SCAN": 0.12, "HSE06": 0.13, "PBEsol": 0.12}, {"member": "ClF3", "note": "4f7/2 of surface Hf bonded to 5 O and N, and to F of the species; the mean of 1 at -0.12 and 1 at 0.30 in r²SCAN; its sort is unchecked against measurements", "r²SCAN": 0.09, "HSE06": 0.1, "PBEsol": 0.08}], "agreement": {"margin": 0.1, "all methods": {"on_each_member's_sign": {"agree": 1, "disagree": 0, "too_close_to_tell": 1}, "on_each_pair's_order": {"agree": 0, "disagree": 0, "too_close_to_tell": 1}}, "HSE06 against r²SCAN": {"on_each_member's_sign": {"agree": 1, "disagree": 0, "too_close_to_tell": 1}, "on_each_pair's_order": {"agree": 0, "disagree": 0, "too_close_to_tell": 1}, "mean_difference": 0.01, "mean_absolute_difference_as_percent_of_the_mean_size": 9.5, "mean_absolute_difference_in_changes_between_members_as_percent_of_their_mean_size": null}, "PBEsol against r²SCAN": {"on_each_member's_sign": {"agree": 1, "disagree": 0, "too_close_to_tell": 1}, "on_each_pair's_order": {"agree": 0, "disagree": 0, "too_close_to_tell": 1}, "mean_difference": -0.005, "mean_absolute_difference_as_percent_of_the_mean_size": 4.8, "mean_absolute_difference_in_changes_between_members_as_percent_of_their_mean_size": null}}}]}